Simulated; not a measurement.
{"formula": "Bi2Te3", "space_group": "R-3m", "property": "sound speeds, the Debye temperature, and rough estimates of the thermal conductivity", "method": {"name": "Christoffel's equation for sound, starting from the crystal as relaxed in rev-vdW-DF2", "program": "VASP 6.6.1", "run_in": "rev-vdW-DF2", "by_quantity": ["Debye temperature, longitudinal speed of sound, transverse speed of sound: rev-vdW-DF2, from the elastic constants"], "in_general": "The elastic constants, from strained cells in the ground state's own method, give the speeds and the Debye temperature. Cahill's model gives the conductivity of a glass, and Slack's formula a rough one for the crystal, with no scattering calculated and the anharmonicity guessed from Poisson's ratio. In our test on 51 measured crystals, with r²SCAN's elastic constants, Slack's was typically off by a factor of 2.6, either way. The ground state's own program gives the stresses. Our own scripts fit the elastic constants to them, and apply the published formulas."}, "values": {"longitudinal_sound_speed_of_a_polycrystal_in_km/s": 2.65, "shear_sound_speed_of_a_polycrystal_in_km/s": 1.55, "Debye_mean_of_the_sound_speeds_in_km/s": 1.66, "highest_sound_speed_in_any_direction_in_km/s": 3.23, "lowest_sound_speed_in_any_direction_in_km/s": 1.21, "acoustic_impedance_of_a_polycrystal_in_MRayl": 20.0, "Debye_temperature_from_the_elastic_constants_in_K": 150, "least_lattice_thermal_conductivity_at_300_K_by_Cahill's_model_in_W/(m_K)": 0.29, "lattice_thermal_conductivity_at_300_K_by_Slack's_formula_in_W/(m_K)": 3.2}, "structure": {"cell": {"a": 4.423, "c": 31.16}, "sites": [["Bi", "6c", 0, 0, 0.399], ["Te", "3a", 0, 0, 0], ["Te", "6c", 0, 0, 0.2121]], "relaxed_in": "rev-vdW-DF2", "starting_structure": "a measured one from the Crystallography Open Database"}, "notes_on_the_results": {"notes": ["Sound, from the elastic constants by VASP's rev-vdW-DF2: in a polycrystal 2.65 km/s lengthwise and 1.55 in shear, from a bulk modulus of 28.6 GPa, a shear modulus of 18.3 GPa and a density of 7.56 g/cm³. Its acoustic impedance is 20.0 MRayl.", "The three waves' speeds in km/s are 2.93, 2.16 and 1.24 along a; 2.06, 1.73 and 1.73 along c. Over all directions they range from 1.21 to 3.23.", "Debye temperature: 150 K, from a mean speed of 1.66 km/s, which is over the single crystal's directions and weights the slowest waves most.", "Cahill's model gives 0.29 W/(m K) at 300 K for the conductivity that its lattice would have as a glass, which is roughly the least that it could have.", "Slack's formula gives 3.2 W/(m K) at 300 K, for 5 atoms in the primitive cell and a Grüneisen parameter of 1.44, which is only guessed from Poisson's ratio, 0.24. No scattering of phonons was calculated."]}, "run_times": {"this_calculation": ["The learned potential PET-OMat, finite-difference Hessian to precondition DFT's relaxation, 5 runs (5 atoms): 8 to 9 s each on 4 vCPUs (AMD EPYC), summing to 43 s.", "VASP, rev-vdW-DF2 relaxation in a fixed cell for the elastic constants, 5 runs (5 atoms, 15×15×15 k-mesh, 3 steps): 8.1 to 36 min each on 16 vCPUs (AMD EPYC), summing to 1.9 h.", "VASP, rev-vdW-DF2 single point for the elastic constants (5 atoms, 15×15×15 k-mesh): 3.3 min on 16 vCPUs (AMD EPYC).", "Together these used 32 vCPU-hours."]}}